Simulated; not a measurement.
{"formula": "K3EuF7", "space_group": "Cm", "property": "magnetic ordering temperature, exchange couplings and magnons", "method": {"name": "r²SCAN+U (U = 5.4 eV on Eu) linear response, with a classical Monte Carlo", "program": "The DFT code and UppASD 6.0.2", "known_error": "Our tests had too few crystals with such spins to give its error."}, "notes": ["In our tests on weakly coupled magnets, this response put near neighbours' couplings up to 4 meV too far in favour of the calculated order, which can be more than europium's whole coupling in a salt.", "The spins are turned slightly, with all the electrons free to relax, and the energy is mapped on E = −Σ J e·e over pairs of unit vectors, so a positive J favours parallel spins.", "The response is on a k-mesh of 441 points, with 122 empty bands and a smearing of 0.1 eV.", "The Curie–Weiss temperature is much rougher than an ordering temperature, and can have the wrong sign where couplings compete.", "An element's sites are numbered as they come in the structure.", "The remaining notes are on the crystal's structure and ground state.", "r²SCAN puts Eu's filled 4f levels too high, which narrows the gap of a compound of divalent Eu or closes it, and its volume can be 5% too small. It also binds trivalent Eu too weakly, by about 0.6 eV for each Eu atom beyond its usual error, in our test against measurement.", "Beside the open 4f shell of trivalent Ce, Eu or Yb, the gap in r²SCAN usually opens at the 4f levels, and was 4 to 8 times too narrow in our tests on five oxides.", "r²SCAN can choose the wrong magnetic order, or give one to a crystal that really has none."], "caution": "The crystal's structure or ground state is in some doubt; see the notes after the results.", "structure": {"cell": {"a": 8.701, "b": 8.171, "c": 7.1, "beta": 125.4}, "sites": [["K", "2a", 0, 0, 0], ["K", "4b", -0.0012, 0.2661, 0.521], ["Eu", "2a", 0.4561, 0, 0.9872], ["F", "2a", 0.1362, 0, 0.7584], ["F", "2a", 0.3626, 0, 0.2225], ["F", "2a", 0.6452, 0, 0.8752], ["F", "4b", 0.1223, 0.3081, 0.2377], ["F", "4b", 0.3629, 0.2167, 0.7669]], "relaxed_in": "r²SCAN", "starting_structure": "a calculated one from the Alexandria database"}, "values": {"curie_temperature_K": null}, "ground_state": {"method": "r²SCAN", "program": "dft", "energy_above_hull_meV_per_atom": 15, "magnetic_order": "ferromagnetic"}, "notes_on_the_results": {"notes": ["None of the figures below is given as a value, since its Eu has the moment of the trivalent ion, whose real orbital moment cancels its spin, so that the real crystal may lack the model's spins on Eu.", "Since this calculation closes the gap, none of the figures below is given as a value.", "In this calculation it is a metal, although the ground state has a gap, so what follows are a metal's couplings and may be far from the insulator's. Its spins are Eu 5.00 μB, with what they induce around them. The moments on F1 (0.14 μB), F2 (0.12 μB), F4 (0.14 μB) and F5 (0.15 μB) count as induced, and not as spins.", "The chief couplings in meV, each with the first atom's number of such neighbours: Eu–Eu +2.03 (4 at 5.97 Å), +0.96 (4 at 7.09 Å), +0.18 (2 at 7.09 Å), +0.31 (2 at 7.39 Å), +0.24 (2 at 8.17 Å), +0.15 (2 at 8.70 Å).", "All of one atom's couplings add up to: Eu +14.0 meV. The model fades them out between 7 and 14 Å, and each sum is of the faded ones, though the chief couplings are given whole.", "In the model this order is stable against every small turn, so no spiral, canting or other order lies lower.", "In a classical Monte Carlo (UppASD) it orders at 42 K, against 54 K in mean field. The Curie–Weiss temperature is +54 K.", "Magnons, by UppASD's linear spin-wave theory without anisotropy: their band is 9.6 meV wide, and the stiffness D of ħω = Dq² is 41 meV Å², the geometric mean of three principal values that run from 33 to 50. That is an exchange stiffness A of 0.40 pJ/m. The higher magnons would be broadened by the electrons' spin flips.", "The remaining notes are on the crystal's structure and ground state.", "Its Eu has a moment of about 6 μB, which marks it as trivalent, or nearly so. The real trivalent ion has no moment in its ground state, since its orbital moment, which is left out here, cancels its spin. r²SCAN also puts its one empty majority-spin 4f level at or just above the Fermi level, which closes any real gap or makes it far too narrow."]}, "run_times": {"this_property": ["r²SCAN+U single point (11 atoms, 75 k-points, spin-polarised, light settings): 63 s on 4 vCPUs (Intel Xeon).", "r²SCAN+U single point with exchange couplings (11 atoms, 441 k-points, spin-polarised): 22 min on 16 vCPUs (Intel Xeon).", "UppASD, classical Heisenberg Monte Carlo temperature scan with the model's ground state and spin waves (1 spin and 29 couplings per cell, supercells of some thousands of spins): 20 s on 16 vCPUs (Intel Xeon).", "Together these used 6.0 vCPU-hours."]}}